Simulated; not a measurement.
{"formula": "C16H8Cl2N6NiO4", "space_group": "P-1", "property": "magnetic ground state among collinear orders", "method": {"name": "r²SCAN+rVV10", "program": "dft", "known_error": "On insulators without a U in our tests, it told rightly whether a magnet has a net moment or is an antiferromagnet in 124 of 135, missed measured ordered moments by 0.4 μB on average, and gave an order to 9 of 22 that really have none. Its competing phases and elements may have used any of our builds. Put on one zero, their energies agreed within 0.13 meV per atom in nine of ten, but about one magnetic run in fifty ended in another state."}, "notes": ["The moments are spins alone, and a site's is that within a sphere whose radius is about 0.4 of its atom's shortest bond.", "A label such as N2 counts that element's sites, in the structure's order.", "Without a U, the gap in r²SCAN+rVV10 of a compound with moments on an open d shell can be several times too narrow."], "caution": "Some of these results are doubtful; see the notes after them.", "values": {"magnetic_order": "ferromagnetic", "kind_of_order_is_decided_in_this_method": false, "net_moment_μB_per_formula_unit": 2.0, "magnetisation_T": 0.063, "site_moments_μB": {"Ni": 1.59, "N2": 0.03, "Cl": 0.11}, "list_of_orders": [{"order": "spins opposed in none of the Ni–Ni pairs at 3.53 Å, all at 6.15 Å and all at 17.20 Å", "energy_meV_per_magnetic_atom": -0.3}, {"order": "spins opposed in none of the Ni–Ni pairs at 3.53 Å, all at 6.15 Å and none at 17.20 Å", "energy_meV_per_magnetic_atom": -0.3}, {"order": "parallel spins", "energy_meV_per_magnetic_atom": 0}, {"order": "spins opposed in none of the Ni–Ni pairs at 3.53 Å, none at 6.15 Å and all at 17.20 Å", "energy_meV_per_magnetic_atom": 0.0}, {"order": "spins opposed in all of the Ni–Ni pairs at 3.53 Å, all at 6.15 Å and none at 17.20 Å", "energy_meV_per_magnetic_atom": 10.9}]}, "structure": {"cell": {"a": 3.531, "b": 6.153, "c": 17.35, "alpha": 90.42, "beta": 98.35, "gamma": 91.9}, "sites": [["Ni", "1a", 0, 0, 0], ["C", "2i", -0.016, 0.0361, 0.8266], ["C", "2i", 0.0622, 0.9474, 0.5765], ["C", "2i", 0.0952, 0.9365, 0.6625], ["C", "2i", 0.093, 0.8543, 0.4471], ["C", "2i", 0.0944, 0.8213, 0.236], ["C", "2i", 0.1607, 0.7937, 0.5246], ["C", "2i", 0.1775, 0.7363, 0.3771], ["C", "2i", 0.212, 0.6306, 0.2045], ["O", "2i", 0.2288, 0.7955, 0.705], ["O", "2i", 0.331, 0.5642, 0.3737], ["N", "2i", 0.0586, 0.8688, 0.3134], ["N", "2i", 0.0784, 0.8669, 0.1082], ["N", "2i", 0.1968, 0.6673, 0.1278], ["H", "2i", 0.0871, 0.874, 0.8277], ["H", "2i", 0.2857, 0.6414, 0.5441], ["H", "2i", 0.2742, 0.5659, 0.0865], ["H", "2i", 0.3054, 0.4796, 0.2307], ["Cl", "2i", 0.5423, 0.2475, 0.0401]], "relaxed_in": "r²SCAN+rVV10", "starting_structure": "a measured one from the Crystallography Open Database"}, "ground_state": {"method": "r²SCAN+rVV10", "program": "dft", "energy_above_hull_meV_per_atom": 230}, "notes_on_the_results": {"notes": ["By their coarse meshes of k-points, the list's energies can be several meV off.", "The crystal's relaxation moved far from the starting structure.", "Its volume ends 6% smaller than in the measured structure from which it began. The calculation leaves out thermal and zero-point expansion.", "The magnetic order is undecided, since the lowest states are too close to rank with confidence. One of them has opposed spins and no net moment, and the values are for another.", "No state is clearly lower than this one, of those found from 12 collinear starts. The list's distances and energies, per Ni, are from rougher runs with fewer k-points, on the structure relaxed from parallel spins. With the full k-points, and relaxed only where that promised a gain, the best other state lies 0.3 meV per Ni lower. That is so slight that parallel spins are shown by convention. The list leaves out further states, from +2.7 up.", "Other spin states of Ni were relaxed from the one that is given, of a net 2 μB per Ni, with any net moment held. They kept its symmetry, so another distortion could lower them. The state without spin polarisation lies 739 meV per Ni higher, and has no gap, so it may well need such a distortion."]}}